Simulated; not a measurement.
{"material": "Fddd TiSi₂(111) on Cmcm NbB(111)", "family": "joints between two conductors", "design": {"substrate": "NbB", "film": "TiSi2", "fit": 1}, "method": "One abrupt interface between two stoichiometric slabs in vacuum, at 0 K, with the film strained to the substrate. Indices are on the axes of each space group's standard setting. Each crystal was relaxed beforehand in r²SCAN+rVV10 in VASP. The learned potential PET-MAD ranked its faces and endings, and with D3 chose the arrangement, and but for magnetic metals and some other magnets set the film's thinning and inner displacements and each slab's far face, which DFT holds as they are. r²SCAN+rVV10 in our DFT code (PAW, 480 eV, dipole correction) relaxed up to 6 Å on each side of the interface, and the same atoms of each slab alone, for up to three pairs of endings. The values are those of the pair with the highest work of separation less the cost of its two cuts, which is the potential's less what the bare slabs gain in DFT.", "check_against_measurements": {"summary": "The works were compared with published values for 30 pairs. The 6 pairs of solid elements, whose values rest on estimated surface energies, were 0.27 J/m² off (root mean square), but the 24 of a metal on a carbide, nitride or boride, mostly measured as liquid drops and then raised by 28% (the median by which the solid metals' calculated surface energies exceed their liquids' measured surface tensions), were 1.3 J/m² too high on average, and their differences hardly beat predicting none (1.15 against 1.26 J/m²). The work functions of 41 faces, nearly all of elements, were 0.31 eV off, and 0.11 eV too low on average. Works between other compounds, and the distance, are unchecked. About a fifth of the library was added after this comparison: most of its magnets, ordered alloys and semimetals, every crystal of over 24 atoms, and those with Pr, Nd or a noble gas.", "properties": {"work of separation": {"bar": "missed, with an error in a change of 1.18 J/m², against a bar of 0.45 and 1.44 for predicting no change", "least_change_taken_as_resolved": "1.45 J/m²"}, "contact potential": {"bar": "missed, with an error in a change of 0.41 eV, against a bar of 0.30 and 0.82 for predicting no change", "least_change_taken_as_resolved": "0.45 eV"}}}, "warnings": ["Nothing tests how far the two crystals would react in time, or whether this interface could be grown. Other faces, endings or oxygen contents can give very different values."], "substrate": {"formula": "NbB", "space_group": "Cmcm", "lattice_lengths_A": [3.292, 8.725, 3.164], "face": "(111)", "cells_in_the_ending": 1, "outer_planes_before_relaxing": "NbB, NbB at 0.7 Å, NbB at 2.3 Å, NbB at 3.0 Å", "on_the_relaxed_bare_face": "each element's outermost atom lies at a depth of 0.0 Å for B and 0.1 Å for Nb", "bare_work_function_eV": 4.25}, "film": {"formula": "TiSi2", "space_group": "Fddd", "lattice_lengths_A": [4.777, 8.226, 8.508], "face": "(111)", "cells_in_the_ending": 1, "outer_planes_before_relaxing": "Si, Si at 0.9 Å, Ti at 1.3 Å, Ti at 2.2 Å (the cut goes through a plane of Si₂, and leaves it partly filled, with Si)", "on_the_relaxed_bare_face": "each element's outermost atom lies at a depth of 0.0 Å for Si and 1.1 Å for Ti", "note": "The lattice lengths are the unstrained crystal's, and the bare levels the strained film's.", "bare_work_function_eV": 4.55}, "fit": "1 cell of TiSi₂(111) on 1 of NbB(111), with [1-10] along [10-1], in 20.6 Å² and 48 atoms; the film is strained by −3.8% and −4.8% in the plane and +2.2% along its normal", "values": {"work_of_separation_J_per_m2": 4.13, "shortest_distance_across_A": 2.04, "contact_potential_eV": 0.31}, "standard_errors": {}, "definitions": {"work_of_separation_J_per_m2": "The energy to part the interface into two relaxed slabs, with the film still strained.", "shortest_distance_across_A": "The shortest distance between an atom of the substrate and one of the film.", "contact_potential_eV": "The film's work function less the substrate's, on the bare faces that join."}, "search": ["the learned potential PET-MAD, with D3's dispersion, relaxed 32 placings, and has a work of separation of 4.96 J/m² for this one", "NbB ends, before relaxing and in one cell of its face, in NbB, NbB at 0.7 Å, NbB at 2.3 Å, NbB at 3.0 Å", "TiSi₂ ends, before relaxing and in one cell of its face, in Si, Si at 0.9 Å, Ti at 1.3 Å, Ti at 2.2 Å (the cut goes through a plane of Si₂, and leaves it partly filled, with Si)"], "other_endings": [], "bonding": "shortest distance across 2.04 Å (Si–B, the film's atom first); contacts within 1.17 times their covalent radii and 0.7 Å of both atoms' shortest: Si–B 14.6 per nm² at 2.04–2.16 Å, Ti–B 4.9 per nm² at 2.57 Å, Si–Nb 24.3 per nm² at 2.65–2.80 Å, Ti–Nb 9.7 per nm² at 3.09–3.17 Å", "structure": {"cell_A": [[4.566, 0.0, 0.0], [-1.187, 4.509, 0.0], [0.0, 0.0, 40.32]], "symbols": "B Nb Nb B B Nb Nb B B Nb Nb B B Nb Nb B B Nb Nb B B Nb Nb B Si Si Ti Ti Si Si Si Si Ti Ti Si Si Si Si Ti Ti Si Si Si Si Ti Ti Si Si", "substrate_atoms": 24, "positions_from_the_learned_potential_A": [[1.22, 3.87, 6.61], [0.13, 0.0, 6.71], [2.41, 1.82, 7.21], [0.12, 2.56, 7.23], [3.58, 3.25, 8.7], [1.29, 3.99, 8.92], [0.19, 1.23, 9.33], [2.47, 1.97, 9.54], [1.37, 2.65, 10.92], [3.66, 3.4, 11.11], [2.56, 0.65, 11.56], [0.28, 1.38, 11.75], [3.75, 2.08, 13.12], [1.46, 2.81, 13.31], [0.37, 0.07, 13.77], [2.65, 0.8, 13.97], [1.55, 1.5, 15.32], [3.83, 2.25, 15.51], [1.54, 3.99, 15.99], [0.46, 0.21, 16.16], [3.91, 0.91, 17.4], [1.61, 1.64, 17.73], [-0.65, 3.41, 18.2], [1.62, 4.13, 18.39], [2.94, 2.16, 33.71], [-0.42, 4.08, 33.17], [0.72, 1.93, 32.7], [2.97, 0.05, 31.94], [3.05, 2.48, 31.33], [0.69, 0.59, 30.6], [0.71, 3.01, 30.25], [2.91, 1.11, 29.33], [2.99, 3.55, 28.94], [0.66, 1.71, 28.09], [0.7, 4.13, 27.69], [2.94, 2.27, 26.8], [4.13, 0.17, 26.46], [0.61, 2.82, 25.56], [1.85, 0.74, 25.17], [2.9, 3.4, 24.31], [4.15, 1.32, 23.92], [0.62, 3.96, 23.04], [1.81, 1.85, 22.69], [2.81, 4.49, 21.85], [-0.45, 2.41, 21.42], [1.71, 0.51, 20.57], [1.88, 2.95, 20.11], [4.02, 1.0, 19.41]], "relaxed_positions_A": [[1.22, 3.87, 6.61], [0.13, 0.0, 6.71], [2.41, 1.82, 7.21], [0.12, 2.56, 7.23], [3.58, 3.25, 8.7], [1.29, 3.99, 8.92], [0.19, 1.23, 9.33], [2.47, 1.97, 9.54], [1.37, 2.65, 10.92], [3.66, 3.4, 11.11], [2.56, 0.65, 11.56], [0.28, 1.38, 11.75], [3.75, 2.08, 13.12], [1.46, 2.81, 13.31], [0.36, 0.07, 13.77], [2.65, 0.8, 13.96], [1.55, 1.5, 15.32], [3.83, 2.24, 15.52], [1.54, 4.0, 15.99], [0.46, 0.21, 16.15], [3.92, 0.92, 17.41], [1.6, 1.64, 17.74], [-0.65, 3.4, 18.19], [1.64, 4.14, 18.4], [3.02, 2.17, 33.79], [-0.34, 4.08, 33.25], [0.8, 1.93, 32.78], [3.06, 0.06, 32.03], [3.14, 2.48, 31.42], [0.77, 0.6, 30.68], [0.8, 3.01, 30.33], [2.99, 1.11, 29.41], [3.07, 3.56, 29.02], [0.74, 1.71, 28.17], [0.79, 4.13, 27.77], [3.02, 2.28, 26.89], [4.21, 0.17, 26.54], [0.69, 2.83, 25.65], [1.93, 0.74, 25.26], [2.97, 3.4, 24.38], [4.23, 1.31, 23.98], [0.7, 3.95, 23.11], [1.91, 1.85, 22.73], [2.92, 4.47, 21.89], [-0.35, 2.41, 21.45], [1.81, 0.5, 20.6], [1.97, 2.94, 20.15], [4.13, 1.01, 19.44]], "largest_force_eV_per_A": 0.034}, "run_times": ["structure search with the learned potential PET-MAD and D3 (48 atoms): 134 s on 16 vCPUs (AMD EPYC).", "r²SCAN+rVV10 relaxation of a slab in our DFT code, 3 runs (24 to 48 atoms): 27 to 66 s each on 16 vCPUs (AMD EPYC, Intel Xeon).", "r²SCAN+rVV10 single point of a slab in our DFT code, 3 runs (24 to 48 atoms): 13 to 131 s each on 16 vCPUs (AMD EPYC, Intel Xeon)."]}